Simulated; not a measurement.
{"formula": "BaPd2GaAl2", "space_group": "Cmcm", "property": "Bader charges", "method": {"name": "r²SCAN, with Bader's analysis of the density", "program": "our DFT code", "known_error": "In our tests on over 100 crystals, our DFT code's and VASP's mean charges of an element differed by 0.01 e in the median, and by about 0.3 e at most, in perchlorates, where our DFT code's match a calculation with all the electrons."}, "notes": ["A Bader charge is not an oxidation state: in a salt it's usually smaller, and in an alloy it also counts how the atoms share the space.", "Our own script averages the atoms' charges, and gives any maximum of the density on a bond between two like atoms of a non-metal or metalloid to those atoms.", "Electrons between the atoms, as in an electride, count as an atom's unless the density has a maximum there."], "values": {"mean_charges_e": {"Ba": 1.15, "Pd": -1.72, "Ga": -0.33, "Al": 1.31}, "mean_basin_volumes_Å3": {"Ba": 26.7, "Pd": 25.4, "Ga": 20.2, "Al": 11.8}}, "structure": {"cell": {"a": 10.973, "b": 7.974, "c": 5.545}, "sites": [["Ba", "4c", 0, 0.1541, 0.25], ["Pd", "8e", 0.3031, 0, 0], ["Ga", "4c", 0, 0.5878, 0.25], ["Al", "8g", 0.2017, 0.7747, 0.25]], "relaxed_in": "r²SCAN", "starting_structure": "a calculated one from the Open Quantum Materials Database"}, "ground_state": {"method": "r²SCAN", "program": "our DFT code", "energy_above_hull_meV_per_atom": 66, "magnetic_order": "none"}, "run_times": {"this_property": ["Our DFT code, r²SCAN single point with Bader charges (12 atoms, 420 k-points): 12 s on 16 vCPUs (AMD EPYC)."]}}